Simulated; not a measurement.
{"formula": "CaZnOS", "space_group": "P6_3mc", "property": "point defect", "of": {"defect": "N on O's site"}, "method": {"name": "HSE06 supercell at one k-point, with the atoms held where r²SCAN left them after a search in PBEsol, and corrected for its size", "program": "VASP 6.6.1, with our DFT code for the band gap and the permittivities, and pydefect 0.10.1 for the correction"}, "notes": ["Charges from +1 to −1 were calculated, in a supercell of 56 atoms whose images lie 9.9 Å apart. There, at one mean-value k-point, away from Γ, VASP relaxed eleven defect structures with PBEsol, and then, with r²SCAN, the best at each charge that the defect held. A relaxation stops, often at its first step in the second functional, once it is predicted to gain under 4 meV more in the first or 8 meV in the second, and that gain is counted. One that runs out of steps may have up to 50 meV left. The size correction (after Kumagai and Oba) uses a static permittivity of 10.3.", "Each charge's spin was chosen at a k-point that splits degenerate levels, and in PBEsol unless another came close there, so a higher one may be the true one. Only the nearest neighbours are listed, so longer bonds may be left out.", "The remaining notes are on the crystal's structure and ground state.", "The gap in r²SCAN is typically 20 to 30% too narrow, by our tests."], "caution": "Some of these results are doubtful; see the notes after them.", "values": {"host_band_gap_eV": 4.04, "stable_charges": [1, 0, -1], "transition_levels": [{"charges": "+1/0", "above_valence_band_eV": 0.45, "below_conduction_band_eV": 3.59}, {"charges": "0/-1", "above_valence_band_eV": 1.9, "below_conduction_band_eV": 2.14}]}, "structure": {"cell": {"a": 3.75, "c": 11.333}, "sites": [["Ca", "2b", "1/3", "2/3", 0], ["Zn", "2a", 0, 0, 0.229], ["O", "2a", 0, 0, 0.0616], ["S", "2b", "1/3", "2/3", 0.3107]], "relaxed_in": "r²SCAN", "starting_structure": "a calculated one from the Materials Project"}, "ground_state": {"method": "r²SCAN", "program": "our DFT code", "energy_above_hull_meV_per_atom": 5, "magnetic_order": "none"}, "notes_on_the_results": {"notes": ["VASP then ran HSE06 on three of the defect's structures and on the perfect cell, with the atoms held. Those are the states that were stable in r²SCAN or might become so, and the hybrid hasn't tested any other charge. The valence-band top is the perfect cell's highest level, moved by r²SCAN's step from its k-point to the true top, and the gap of 4.0 eV is HSE06's by our DFT code.", "As the Fermi level rises through the gap, the defect's charge goes from +1 to 0, then −1. (+1/0) lies 0.45 eV above the valence-band top and 3.59 eV below the conduction-band bottom. (0/−1) lies 1.90 eV above the valence-band top and 2.14 eV below the conduction-band bottom.", "Counting from the valence-band top, the study from r²SCAN's energies, in the same gap, has (+1/0) at 0.48 eV; (0/−1) at 1.85 eV.", "At a charge of −1, it has 1 Zn at 1.85 Å and 3 Ca at 2.25 Å, where O had 1 Zn at 1.90 Å and 3 Ca at 2.28 Å. At a charge of 0, with one unpaired electron and 86% of the atoms' spin on one N, it has 1 Zn at 1.90 Å and 3 Ca at 2.34 to 2.37 Å, where O had 1 Zn at 1.90 Å and 3 Ca at 2.28 Å. At a charge of +1, with two unpaired electrons and 83% of the atoms' spin on one N, it has 1 Zn at 1.92 Å and 3 Ca at 2.49 to 2.55 Å, where O had 1 Zn at 1.90 Å and 3 Ca at 2.28 Å.", "HSE06 often makes so wide a gap too narrow, by a few tenths of an eV or, in the widest, by over 2 eV, so levels may lie further from one edge or both than is given, and one just inside the true gap may be missed."], "on_the_method": {"known_error": "Only two deep acceptors' levels were checked, which were 0.06 and 0.13 eV deeper than measured."}}, "run_times": {"this_property": ["Our DFT code, r²SCAN single point (8 atoms, 72 k-points): 8 s on 4 vCPUs (Intel Xeon Platinum 8223CL).", "Our DFT code, HSE06 single point (8 atoms, 50 k-points): 16 s on 16 vCPUs (Intel Xeon).", "Our DFT code, r²SCAN single point with band energies (8 atoms, 192 k-points, bands at 4 k-points): 11 s on 4 vCPUs (Intel Xeon).", "Our DFT code, r²SCAN DFPT Γ-point phonons, permittivity and Born charges with their ground state (8 atoms, 72 k-points, further k-points of its own for the field's response): 42 s on 4 vCPUs (AMD EPYC).", "pydefect, finite-size charge corrections, 12 runs: 1 to 3 s each on 4 vCPUs (AMD EPYC), summing to 27 s.", "Its runs, timed or not, include those on the perfect crystal, and the semilocal search for the defect's structures."]}}